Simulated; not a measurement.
{"formula": "Cs3Fe2I8", "space_group": "C2/m", "property": "Bader charges", "method": {"name": "r²SCAN+U+rVV10 (U = 2.5 eV on Fe), with Bader's analysis of the density", "program": "our DFT code", "known_error": "In our tests on over 100 crystals, our DFT code's and VASP's mean charges of an element differed by 0.01 e in the median, and by about 0.3 e at most, in perchlorates, where our DFT code's match a calculation with all the electrons."}, "notes": ["A Bader charge is not an oxidation state: in a salt it's usually smaller, and in an alloy it also counts how the atoms share the space.", "Our own script averages the atoms' charges, and gives any maximum of the density on a bond between two like atoms of a non-metal or metalloid to those atoms.", "Electrons between the atoms, as in an electride, count as an atom's unless the density has a maximum there.", "The values leave out spin–orbit coupling.", "The remaining notes are on the crystal's structure and ground state.", "r²SCAN+U+rVV10 can choose the wrong magnetic order, or give one to a crystal that really has none.", "With a U, an order of the d orbitals can distort a crystal far more than it really does."], "caution": "The crystal's structure or ground state is in some doubt; see the notes after the results.", "structure": {"cell": {"a": 14.172, "b": 8.022, "c": 11.525, "beta": 114.46}, "sites": [["Cs", "2a", 0, 0, 0], ["Cs", "4i", 0.2101, 0, 0.6232], ["Fe", "4i", 0.4056, 0, 0.2228], ["I", "4i", 0.266, 0, 0.3138], ["I", "4i", 0.3289, 0, 0.976], ["I", "8j", 0.021, 0.2363, 0.3134]], "relaxed_in": "r²SCAN+U+rVV10 (U = 2.5 eV on Fe)", "starting_structure": "a guess, made by putting other elements into another crystal's structure, and relaxing or resizing it with learned potentials"}, "values": {"mean_charges_e": {"Cs": 0.85, "Fe": 1.08, "I": -0.59}, "mean_basin_volumes_Å3": {"Cs": 42.0, "Fe": 15.0, "I": 55.0}}, "ground_state": {"method": "r²SCAN+U+rVV10", "program": "our DFT code", "energy_above_hull_meV_per_atom": 52, "magnetic_order": "antiferromagnetic"}, "notes_on_the_results": {"notes": ["The remaining notes are on the crystal's structure and ground state.", "The crystal's relaxation began in space group R-3m with 13 atoms in the primitive cell, and didn't keep that symmetry.", "The ground state's Fermi level lies about 0.3 eV above a gap of about 0.4 eV, with 2 electrons between them for every 26 atoms, and about 0.3 eV below a gap of about 1.1 eV, with 2 holes between them for every 26 atoms.", "The crystal comes out as a metal with its U, which suits insulators: a U favours moments, and an order of charges or orbitals that would open a gap can be missed."]}, "run_times": {"this_property": ["Our DFT code, r²SCAN+U+rVV10 single point with Bader charges (26 atoms, 72 k-points, spin-polarised): 3.3 min on 16 vCPUs (AMD EPYC)."]}}